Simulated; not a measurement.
{"formula": "Li3N", "space_group": "P6/mmm", "property": "Seebeck coefficient against doping and temperature", "of": {"carriers": "electrons"}, "method": {"name": "Boltzmann equation at a constant relaxation time, on r²SCAN's bands with spin–orbit coupling", "program": "The DFT code and BoltzTraP2 26.3.1", "known_error": "In our only tests with gaps over 1 eV in r²SCAN, on three oxides and TiCoSb, whose gaps reach 2.2 eV, it fell short of all 14 measured coefficients, typically by a third."}, "notes": ["BoltzTraP2 interpolated the bands from 146 k-points that symmetry leaves distinct, and misses further points near the edges by about 1 meV.", "Each mass is that of one parabolic band with as many electrons and the same conductivity or Seebeck coefficient.", "The values without an axis are for grains of all orientations side by side.", "While one sign of carrier conducts, the coefficient depends on how the relaxation time changes with energy, and not on its length. The second set of values has scattering in proportion to the density of states, which in doped crystals missed measurements by more, nearly always falling short, and sometimes had the wrong sign.", "Doping only moves the Fermi level in the static crystal's bands, which is crude at 10²¹ per cm³. Phonon drag and polarons are left out, and whether the crystal can be so doped or so heated isn't calculated.", "The remaining notes are on the crystal's structure and ground state.", "The gap in r²SCAN is typically 20 to 30% too narrow, by our tests."], "caution": "Some of these results are doubtful; see the notes after them.", "values": {"net_doping_per_cm3": [1e+18, 1e+19, 1e+20, 1e+21], "seebeck_coefficient_microvolt_per_K": {"300 K": [-393, -218, -117, -34], "600 K": [-552, -360, -193, -66], "900 K": [-629, -432, -247, -95]}, "seebeck_coefficient_with_scattering_by_density_of_states_microvolt_per_K": {"300 K": [-302, -121, -39, -17], "600 K": [-421, -230, -95, -35], "900 K": [-507, -313, -149, -53]}, "seebeck_coefficient_by_axis_microvolt_per_K": {"a": {"300 K": [-391, -217, -116, -33], "600 K": [-550, -358, -192, -64], "900 K": [-626, -430, -244, -93]}, "c": {"300 K": [-395, -221, -119, -35], "600 K": [-556, -364, -196, -68], "900 K": [-633, -436, -250, -99]}}, "conductivity_over_relaxation_time_1e18_per_ohm_m_s": {"300 K": [0.077, 0.76, 7.1, 61], "600 K": [0.071, 0.71, 6.8, 60], "900 K": [0.067, 0.67, 6.6, 59]}, "conductivity_over_relaxation_time_by_axis_1e18_per_ohm_m_s": {"a": {"300 K": [0.074, 0.72, 6.6, 56], "600 K": [0.067, 0.67, 6.4, 55], "900 K": [0.063, 0.63, 6.1, 53]}, "c": {"300 K": [0.084, 0.83, 7.9, 72], "600 K": [0.08, 0.79, 7.8, 71], "900 K": [0.077, 0.77, 7.5, 70]}}, "undoped_seebeck_coefficient_microvolt_per_K": {"900 K": -556}, "undoped_seebeck_coefficient_with_scattering_by_density_of_states_microvolt_per_K": {"900 K": -814}, "undoped_seebeck_coefficient_by_axis_microvolt_per_K": {"a": {"900 K": -401}, "c": {"900 K": -889}}, "undoped_conductivity_over_relaxation_time_1e18_per_ohm_m_s": {"900 K": 0.0013}, "undoped_conductivity_over_relaxation_time_by_axis_1e18_per_ohm_m_s": {"a": {"900 K": 0.0013}, "c": {"900 K": 0.0012}}, "undoped_carriers_of_each_sign_per_cm3": {"900 K": 1.5e+16}, "fermi_level_above_the_conduction_band_bottom_eV": {"300 K": [-0.04, 0.03, 0.14, 0.39], "600 K": [-0.17, -0.04, 0.1, 0.38], "900 K": [-0.32, -0.14, 0.05, 0.37]}, "conductivity_mass_in_electron_masses": {"300 K": [0.36, 0.37, 0.4, 0.46], "600 K": [0.39, 0.4, 0.41, 0.47], "900 K": [0.42, 0.42, 0.43, 0.48]}, "seebeck_mass_in_electron_masses": {"300 K": [0.46, 0.52, 0.94, 1.1], "600 K": [0.79, 0.82, 0.98, 1.1], "900 K": [0.95, 0.96, 1.0, 1.1]}, "highest_power_factor_over_relaxation_time_1e10_W_per_m_K2_s": {"300 K": 10, "600 K": 31, "900 K": 56}, "doping_at_that_power_factor_per_cm3": {"300 K": 2e+20, "600 K": 3e+20, "900 K": 5e+20}, "seebeck_coefficient_at_that_power_factor_microvolt_per_K": {"300 K": -93, "600 K": -122, "900 K": -130}, "with_a_coefficient_of_at_least_100_microvolt_per_K": {"highest_power_factor_over_relaxation_time_1e10_W_per_m_K2_s": {"300 K": 10}, "doping_at_that_power_factor_per_cm3": {"300 K": 1e+20}, "seebeck_coefficient_at_that_power_factor_microvolt_per_K": {"300 K": -102}}, "gap_of_these_bands_eV": 1.48}, "structure": {"cell": {"a": 3.61, "c": 3.856}, "sites": [["Li", "1a", 0, 0, 0], ["Li", "2d", "1/3", "2/3", 0.5], ["N", "1b", 0, 0, 0.5]], "relaxed_in": "r²SCAN", "starting_structure": "a measured one from the Crystallography Open Database"}, "ground_state": {"method": "r²SCAN", "program": "dft", "energy_above_hull_meV_per_atom": 0, "magnetic_order": "none"}, "notes_on_the_results": {"notes": ["The bands have a gap of 1.48 eV, against a gap of 1.48 eV without spin–orbit coupling.", "Within 0.3 eV of their bottom, the conduction bands have minima at Γ (one valley) and at L (3 valleys, 0.10 eV higher). Valleys with a barrier of under 15 meV between them count as one.", "The undoped values hang on the gap, and the coefficient above all on the assumption that electrons and holes have the same relaxation time. At 900 K they hold only for a perfect crystal, since a real one's defects can outnumber so few carriers. At 900 K the coefficient can be tens of μV/K off, since the sums count no state over 18 kT from the Fermi level. At 300 and 600 K the gap is too wide for the sums to give them.", "The highest power factor is sought among the dopings of 10¹⁷ to 10²¹ per cm³ that give the coefficient the carriers' own sign, and leave the Fermi level within 0.5 eV of the gap. At 300 K its coefficient is under 100 μV/K in size, so the carriers' own conduction of heat would leave a poor thermoelectric."]}, "run_times": {"this_property": ["r²SCAN+SOC single point with band energies, 3 runs (4 atoms, 294 k-points): from 6 s to 7 s (both of those: bands at 84 k-points) on 4 vCPUs (AMD EPYC), summing to 19 s.", "BoltzTraP2, band interpolation and Boltzmann transport (4 atoms, 3 bands, 146 irreducible k-points): 8 s on 4 vCPUs (AMD EPYC).", "BoltzTraP2, band interpolation and search for valleys (4 atoms, 3 bands, 146 irreducible k-points): 5 s on 4 vCPUs (AMD EPYC).", "Together these used 2.1 vCPU-minutes."]}}